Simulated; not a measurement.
{"formula": "Rb2PbNiBr6", "space_group": "Fm-3m", "property": "effective masses", "method": {"name": "r²SCAN+U+rVV10 without spin–orbit coupling or phonons, as the bare bands' conductivity masses, averaged over each edge's carriers at 300 K", "program": "The DFT code and BoltzTraP2 26.3.1", "known_error": "We have no test on magnets, whose masses depend strongly on the functional and the U."}, "notes": ["The distance to the next band is the least at one k-point, among the states within 0.1 eV of the edge.", "The masses are averaged over magnetic domains.", "Spin–orbit coupling on its heavy atoms can change the masses markedly.", "The moments are held in their order, which a real crystal may have lost at 300 K. Another order, even of nearly the same energy, can halve or double a heavy mass.", "These masses can depend strongly on the U, and with the same U two codes differed by a quarter in one of our tests. Real carriers in such a crystal may hop as small polarons, which are left out.", "The remaining notes are on the crystal's structure and ground state.", "In our tests on five chlorides and bromides, the gap in r²SCAN with a U was up to 1.5 eV too narrow.", "With spin–orbit coupling a gap in r²SCAN+U+rVV10 is usually too narrow, so it needn't be nearer the real one than the gap without.", "r²SCAN+U+rVV10 can choose the wrong magnetic order, or give one to a crystal that really has none."], "values": {"electron_mass_mₑ": 2.0, "electron_density_of_states_mass_mₑ": 5.6, "effective_density_of_conduction_states_at_300_K_per_cm3": 3.4e+20, "distance_to_the_next_conduction_band_of_its_spin_eV": 0.0, "hole_mass_mₑ": 0.77, "hole_density_of_states_mass_mₑ": 1.6, "effective_density_of_valence_states_at_300_K_per_cm3": 4.9e+19, "distance_to_the_next_valence_band_of_its_spin_eV": 0.41}, "structure": {"cell": {"a": 10.945}, "sites": [["Rb", "8c", 0.25, 0.25, 0.25], ["Pb", "4a", 0, 0, 0], ["Ni", "4b", 0.5, 0.5, 0.5], ["Br", "24e", 0.2673, 0, 0]], "relaxed_in": "r²SCAN+U+rVV10 (U = 2.4 eV on Ni)", "starting_structure": "a calculated one from the Open Quantum Materials Database"}, "ground_state": {"method": "r²SCAN+U+rVV10", "program": "dft", "energy_above_hull_meV_per_atom": 58, "magnetic_order": "antiferromagnetic"}, "notes_on_the_results": {"notes": ["The magnetic cell is twice as large as the crystal's primitive cell. That folds the bands, so the next band can be the same one, brought from another wavevector."]}, "run_times": {"this_property": ["r²SCAN+U+rVV10 single point with band energies, 7 runs (20 atoms, 64 k-points, spin-polarised): from 19 s (bands at 1 k-point) to 2.2 min (bands at 320 k-points) on 16 vCPUs, summing to 8.1 min.", "BoltzTraP2, band interpolation and Boltzmann transport (20 atoms, 8 bands, 392 irreducible k-points): 8 s on 4 vCPUs (AMD EPYC).", "Together these used 2.2 vCPU-hours."]}}